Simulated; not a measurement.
{"formula": "CsAgO", "space_group": "I4/mmm", "property": "electronic permittivity and Born charges", "method": {"name": "HSE06 perturbation theory, with the ions held, on the structure from r²SCAN+rVV10", "program": "dft", "known_error": "In our tests of HSE06 on 19 crystals without moments, the electronic permittivity was typically 2% from the measured one, and at worst 35% too low."}, "notes": ["The indices and the reflectance, at normal incidence, hold well below the gap and above the vibrations, and the polarisability is by Clausius and Mossotti's relation. A single permittivity is a mean over directions, and the single index and the reflectance follow from the mean electronic permittivity. The principal indices are listed lowest first, and the birefringence is their spread.", "Tensors have x along a and y in the plane of a and b, and a Born tensor is that of the atom at its site's listed position, with a row for each direction of the field.", "The structure's stability wasn't tested in HSE06.", "The remaining notes are on the crystal's structure and ground state.", "A measured crystal that otherwise matches it is reported with a distortion to a lower symmetry, which the calculated one lacks.", "r²SCAN+rVV10 puts Cu's and Ag's filled d levels too high, so such a compound's gap is typically 0.8 to 1.5 eV too narrow, and can close."], "caution": "The crystal's structure or ground state is in some doubt; see the notes after the results.", "values": {"electronic_permittivity": 3.5, "refractive_index": 1.87, "principal_refractive_indices": [1.765, 1.921, 1.921], "birefringence": 0.156, "reflectance_below_the_gap": 0.092, "electronic_polarisability_Å3_per_formula_unit": 8.53, "electronic_permittivity_tensor": [[3.69, 0, 0], [0, 3.69, 0], [0, 0, 3.11]], "born_charges_e": [{"site": "Cs", "mean": 1.38, "tensor": [[1.09, 0, 0], [0, 1.51, 0], [0, 0, 1.54]]}, {"site": "Ag", "mean": 0.45, "tensor": [[0.77, -0.91, 0], [-0.91, 0.77, 0], [0, 0, -0.19]]}, {"site": "O", "mean": -1.83, "tensor": [[-2.12, 0, 0], [0, -2.02, 0], [0, 0, -1.35]]}]}, "structure": {"cell": {"a": 10.131, "c": 6.129}, "sites": [["Cs", "8i", 0.3036, 0, 0], ["Ag", "8h", 0.3572, 0.3572, 0], ["O", "8j", 0.2144, 0.5, 0]], "relaxed_in": "r²SCAN+rVV10", "starting_structure": "a measured one from the Crystallography Open Database"}, "ground_state": {"method": "r²SCAN+rVV10", "program": "dft", "energy_above_hull_meV_per_atom": 0, "magnetic_order": "none"}, "notes_on_the_results": {"notes": ["The remaining notes are on the crystal's structure and ground state.", "The crystal's relaxation began in space group I4/m with 12 atoms in the primitive cell, and ended within 0.03 Å of the higher symmetry of space group I4/mmm.", "Learned potentials relaxed some other structures of this formula and put them higher, and DFT didn't calculate them, so one may still be lower."]}, "run_times": {"this_property": ["HSE06 single point (12 atoms, 3×3×3 k-mesh): 17 s on 16 vCPUs (AMD EPYC).", "HSE06 DFPT permittivity and Born charges with their ground state (12 atoms, 3×3×3 k-mesh, further k-points of its own for the field's response): 50 s on 32 vCPUs (AMD EPYC).", "Together these used 31 vCPU-minutes."]}}